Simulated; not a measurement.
{"formula": "Na3Sc3UTe8", "space_group": "R-3m", "property": "band gap", "method": {"name": "HSE06, without phonons or spin–orbit coupling", "program": "dft", "known_error": "We have no test on such magnets, and in our tests on four magnetic dioxides of actinides HSE06 missed the measured gap by 0.3 eV on average."}, "notes": ["Whether the gap is direct is judged in the zone of the magnetic cell, which is twice as large as the crystal's primitive cell and folds its bands.", "Spin–orbit coupling, which is left out, splits the 5f bands of uranium, and may change this gap markedly.", "HSE06 with spin–orbit coupling isn't set up here for magnets.", "The remaining notes are on the crystal's structure and ground state.", "A partly filled 5f shell has several states in r²SCAN, and a calculation can end in one that is up to 0.1 eV per atom above the lowest, with another gap and another ranking of the magnetic orders.", "The ground state's moments on uranium are the spins alone, without the orbital moments that spin–orbit coupling brings. The real moments on uranium, and their order, may be quite different, or they may vanish.", "Spin–orbit coupling, which is left out, splits the 5f bands of uranium, and may change the band gap markedly.", "r²SCAN+rVV10 can choose the wrong magnetic order, or give one to a crystal that really has none."], "caution": "The crystal's structure or ground state is in some doubt; see the notes after the results.", "values": {"band_gap_eV": 1.46, "gap_type": "indirect, but nearly direct", "least_direct_gap_eV": 1.48, "band_gap_with_spin_orbit_eV": null}, "structure": {"cell": {"a": 8.475, "c": 22.121}, "sites": [["Na", "9d", 0.5, 0, 0.5], ["Sc", "9e", 0.5, 0, 0], ["U", "3a", 0, 0, 0], ["Te", "6c", 0, 0, 0.2588], ["Te", "18h", 0.1593, 0.8407, 0.5899]], "relaxed_in": "r²SCAN+rVV10", "starting_structure": "a calculated one from the Alexandria database"}, "ground_state": {"method": "r²SCAN+rVV10", "program": "dft", "energy_above_hull_meV_per_atom": 31, "band_gap_eV": 0.37, "magnetic_order": "antiferromagnetic"}, "notes_on_the_results": {"notes": ["The remaining notes are on the crystal's structure and ground state.", "In its magnetic order, a distortion strains the crystal by up to 0.3%, which is averaged out in the structure that is given."]}, "run_times": {"this_property": ["HSE06 single point with band energies, 2 runs (30 atoms, 9 k-points, bands at 7 k-points, spin-polarised): 24 to 52 min each on 32 vCPUs (Intel Xeon).", "PBEsol+U single point, 2 runs (30 atoms, 3 k-points, spin-polarised): 64 s to 3.5 min each on 4 vCPUs (Intel Xeon).", "PBEsol+U search for the lowest filling of the orbitals (30 atoms, 3 k-points, spin-polarised, light settings): 14 min on 4 vCPUs (Intel Xeon).", "Together these used 41 vCPU-hours."]}}